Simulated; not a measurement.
{"formula": "Nb4C3P", "space_group": "P6_3/mmc", "property": "optical response and colour of a metal", "method": {"name": "r²SCAN", "program": "dft", "known_error": "In our tests on 21 metals, its reflectance near 633 nm missed the measured one by 4 percentage points in the median, but by 19 to 28 in copper, TiN and AuAl₂, and in an earlier test by 38 in VN."}, "notes": ["The spectrum is that of independent particles, without local fields or spin–orbit coupling. The free electrons' damping isn't calculated, but taken as 0.1 eV. The transitions between bands are smeared by 0.1 eV, and their lifetimes, which would smooth peaks and dips, are left out.", "A reflectance is a flat surface's at normal incidence, and the colour is that of its mirror reflection in daylight. They and ε are means over polarisations. The film is free-standing and has that mean ε, and the sunlight is AM1.5G. The sphere is far smaller than the wavelength, and a value for a range is a mean over photon energy.", "The lowest plasmon is taken as the first energy at which ε₁ rises through zero with an ε₂ under 2, or under 5 if that zero is sharp. The strongest peak of energy loss can lie far higher. Over 8 eV ε₁ often grazes zero, so the plasmon can be many eV wide, and another zero could have counted. Its energy hasn't been tested against measurement."], "values": {"unscreened_plasma_energy_of_free_electrons_eV": 3.73, "least_unscreened_plasma_energy_over_polarisations_eV": 3.63, "polarisation_of_plasmon_and_onset": "none, as they are those of the mean ε", "lowest_plasmon_eV": 22.53, "interband_onset_eV": null, "reflectance_percent": {"450 nm": 51, "550 nm": 62, "633 nm": 65, "650 nm": 66}, "permittivity_at_633_nm": {"ε1": -8.6, "ε2": 30}, "interband_ε2": {"0.5 eV": 46, "0.75 eV": 41, "1 eV": 47, "1.25 eV": 46, "1.5 eV": 39, "2 eV": 28, "3 eV": 14, "5 eV": 11}, "plasmonic_quality_−ε1/ε2_at_633_nm": 0.28, "colour_CIELAB": {"L*": 83, "a*": -1, "b*": 10, "C*": 10}, "sunlight_absorbed_by_an_opaque_piece_percent": 39, "daylight_through_a_10_nm_film_percent": 18, "width_of_hyperbolic_range_eV": 0.0, "absorption_of_a_small_sphere_in_water_um2_per_um3": {"400 to 700 nm": 14, "700 to 1350 nm": 3.1}, "mean_interband_ε2_from_800_to_2500_nm": 43}, "structure": {"cell": {"a": 3.221, "c": 22.073}, "sites": [["Nb", "4e", 0, 0, 0.1702], ["Nb", "4f", "1/3", "2/3", 0.0604], ["C", "2a", 0, 0, 0], ["C", "4f", "1/3", "2/3", 0.616], ["P", "2c", "1/3", "2/3", 0.25]], "relaxed_in": "r²SCAN", "starting_structure": "a calculated one from the Open Quantum Materials Database"}, "ground_state": {"method": "r²SCAN", "program": "dft", "energy_above_hull_meV_per_atom": 20, "magnetic_order": "none"}, "notes_on_the_results": {"notes": ["The free electrons' plasma energy is 3.73 eV (3.8 across c and 3.6 along c). The mean ε₁ first rises through zero at 0.61 eV, but with an ε₂ of 47 that is too damped to count as a plasmon. The lowest zero that is sharp, or has little loss, is the plasmon at 22.53 eV.", "The mean ε₂ of the transitions between bands is already over 1 at 0.3 eV, the lowest energy that is looked at, so no onset is given. A clear window, in which it stays under 1 just above the plasmon, is looked for only where the plasmon lies under 5 eV.", "At 633 nm, depending on the polarisation, it reflects 63% across c and 70% along c, a contrast of 6 points by the unrounded values.", "The absorption of a small sphere of it in water has no strong, clear peak between 0.5 and 5 eV, but rises to 43 μm² per μm³ by 5 eV. The sphere's plasmon needs ε₁ near −3.5 and a small ε₂.", "From 2.86 eV to 3.79 eV, ε₁ is negative for one polarisation and positive for another, and that is the widest of several such stretches. But to count as hyperbolic it has to be larger in size than ε₂ in both, and no such range is 0.05 eV wide. Within that stretch it comes nearest at 3.28 eV, where ε is 2.3 + 12i across c and −2.5 + 14i along c."]}, "run_times": {"this_property": ["r²SCAN single point with independent-particle optics (16 atoms, 392 k-points, 178 bands, k·p interpolation between the k-points): 2.9 min on 4 vCPUs (Intel Xeon)."]}}